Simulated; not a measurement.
{"formula": "CrPaO5", "space_group": "C2", "property": "magnetic ordering temperature, exchange couplings and magnons", "method": {"name": "r²SCAN fit to collinear orders' energies, with a classical Monte Carlo", "program": "The DFT code and UppASD 6.0.2", "known_error": "On insulators in our tests, it came within a quarter of the measured ordering temperature for 8 of 17, and was mostly too high."}, "notes": ["These values belong to the calculated collinear order, which may well not be the real one, and another order would have others.", "The couplings are from the energies of collinear orders, with the relaxed crystal held. 18 runs were made, in cells of up to 56 atoms. The k-meshes have 30 to 64 points.", "The magnons are from linear spin-wave theory without anisotropy.", "The Curie–Weiss temperature is much rougher than an ordering temperature, and can have the wrong sign where couplings compete.", "A coupling's neighbours are the number of such pairs that an atom of its first site has, on average.", "With the same couplings, quantum spins S would have mean-field and Curie–Weiss temperatures (S + 1)/S times as large as these classical ones.", "For Cr, Mn, Fe and Ni, r²SCAN's couplings are about 1.2 to 2.2 times too strong (judging by Alaei et al., arXiv:2504.15764). Classical spins order too low, which partly hides that in the temperature.", "The values leave out spin–orbit coupling.", "The remaining notes are on the crystal's structure and ground state.", "Few compounds of Pa have been made, so a missing competing phase is likelier than usual.", "r²SCAN can choose the wrong magnetic order, or give one to a crystal that really has none."], "caution": "Some of these results are doubtful; see the notes after them.", "structure": {"cell": {"a": 8.561, "b": 6.339, "c": 7.282, "beta": 115.15}, "sites": [["Cr", "4c", 0.0002, 0, 0.2517], ["Pa", "2a", 0, 0.5598, 0], ["Pa", "2b", 0, 0.4534, 0.5], ["O", "2a", 0, 0.9163, 0], ["O", "2b", 0, 0.0908, 0.5], ["O", "4c", 0.0105, 0.7195, 0.7097], ["O", "4c", 0.0181, 0.3258, 0.221], ["O", "4c", 0.2187, 0.0527, 0.8719], ["O", "4c", 0.2258, 0.0093, 0.3599]], "relaxed_in": "r²SCAN", "starting_structure": "a calculated one from the Alexandria database"}, "values": {"neel_temperature_K": 26, "mean_field_temperature_K": 41, "curie_weiss_temperature_K": 24, "model_keeps_the_order": true, "magnon_bandwidth_meV": 31, "fastest_magnon_speed_km_per_s": 4.9, "slowest_magnon_speed_km_per_s": 2.2, "mean_spins_with_what_they_induce_μB": {"Cr": 1.0}, "chief_couplings": [{"pair": "Cr–Cr", "distance_Å": 3.62, "neighbours": 1, "spins": "parallel", "J_meV": 3.48}, {"pair": "Cr–Cr", "distance_Å": 3.66, "neighbours": 1, "spins": "opposed", "J_meV": -2.46}, {"pair": "Cr–Cr", "distance_Å": 5.33, "neighbours": 2, "spins": "parallel", "J_meV": 1.68}, {"pair": "Cr–Cr", "distance_Å": 5.33, "neighbours": 2, "spins": "parallel", "J_meV": 0.56}, {"pair": "Cr–Cr", "distance_Å": 5.33, "neighbours": 2, "spins": "opposed", "J_meV": 0.5}, {"pair": "Cr–Cr", "distance_Å": 6.34, "neighbours": 2, "spins": "parallel", "J_meV": 0.22}, {"pair": "Cr–Cr", "distance_Å": 7.28, "neighbours": 2, "spins": "opposed", "J_meV": -0.28}, {"pair": "Cr–Cr", "distance_Å": 7.32, "neighbours": 2, "spins": "opposed", "J_meV": -0.13}, {"pair": "Cr–Cr", "distance_Å": 7.41, "neighbours": 2, "spins": "opposed", "J_meV": 0.1}]}, "ground_state": {"method": "r²SCAN", "program": "dft", "energy_above_hull_meV_per_atom": 146, "magnetic_order": "antiferromagnetic", "kind_of_order_is_decided_in_this_method": false}, "notes_on_the_results": {"notes": ["They are fitted to E = −Σ J e·e over pairs of unit vectors, so a positive J favours parallel spins. There are 12 couplings, out to 7.4 Å, which take in those of longer bonds. Of the couplings, 3 are too small to tell from none, and taken as none. The fit has no separate term for 2 bonds within that reach, the shortest at 7.39 Å, so their couplings are either missing or taken in by others. The fit misses the energies by 0.14 meV per spin, where those energies span 9.3 meV per spin. With only 7 of the couplings it misses by 0.40, so the others may be standing in for something else, and the results are rough.", "All of one atom's couplings add up to: Cr +10.5 meV. In such a sum each counts as positive where it favours this order. In the model, parallel spins lie 2.1 meV per spin above this order, with the structure held.", "In the model this order is stable against every small turn, so no spiral, canting or other order lies lower.", "The remaining notes are on the crystal's structure and ground state.", "The crystal's relaxation began in space group C2/c with 14 atoms in the primitive cell, and didn't keep that symmetry.", "Without a U, the gap in r²SCAN of a compound with moments on an open d shell can be several times too narrow."]}, "run_times": {"this_property": ["r²SCAN single point, 18 runs (spin-polarised): from 33 s (28 atoms, 64 k-points) to 2.7 min (56 atoms, 30 k-points) on 16 vCPUs, summing to 21 min.", "UppASD, classical Heisenberg Monte Carlo temperature scan with the model's ground state and spin waves (4 spins and 32 couplings per cell, supercells of some thousands of spins): 20 s on 16 vCPUs (Intel Xeon).", "Together these used 5.8 vCPU-hours."]}}